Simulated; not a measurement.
{"what": "Modifying a surface, as before an etch: OH replaced by Cl, on hydroxylated MgO(111), with 13.1 bridging OH per nm²", "coverage": "3 exchanges in the cell, which is 3.3 per nm², or 1/4 for each (1×1) cell of the unreconstructed face", "series": "The coverage changes, through 1, 3, 6, 9 and 12 in the cell.", "method": "Plane-wave PAW DFT in our DFT code, with a smooth cutoff centred on 570 eV, a Γ-centred 2×2 mesh, a dipole correction, and Gaussian smearing of 0.02 eV, extrapolated to zero. Slabs and gases were relaxed in r²SCAN+rVV10. RPBE, rev-vdW-DF2 and HSE06 are single points on the r²SCAN+rVV10 structures and lattice, and of those only rev-vdW-DF2 has dispersion. The cell keeps the untreated lattice, so a modified layer can be strained. Energies have no zero-point, thermal or spin–orbit terms, and none is a barrier. Each slab's energy had a search for lower electronic states, spin-polarised ones included (a lighter one in HSE06). Each gas is the lowest of a few shapes, in each functional's own lowest spin, which needn't be the measured ground state.", "starting_surface": "Mg₃₆H₂₄O₄₈, over 91.5 Å². The slab was cut from the bulk crystal, with 3 layers of Mg, of which the lowest is held. Both its outer planes are of OH.", "search": "Basin hopping with short anneals, on the learned potentials PET-MAD-XS and PET-MAD-S (1.6), which have no spin, tried 8,549 structures, with the added atoms on the surface, in its bonds and beneath it. The lowest structures at a lower coverage (repeated at other sites) and with other added elements were also tried here, first on a learned potential. The surface's own atoms could move, but none was added or lost beyond the exchange, which fixes only the net composition. A structure didn't count if a molecule had come off (but for a hydride that hydrogen bonds hold), if two like added atoms had bonded, if one lay among the held atoms, or if it stood over 6 Å above the starting top. DFT calculated 7 of them and relaxed 4, with PET-MAD-S choosing the optimiser's steps. The lowest in this cell needn't be the real surface's form, nor one that it can reach.", "known_errors": "This surface's values haven't been checked against measurements. On elemental metals, r²SCAN+rVV10 overbound 14 measured adatoms by a mean 12% of their bonds (0.41 eV), and RPBE erred by 5%. Against nine measured enthalpies of reactions among main-group gases, the bare electronic energies were off by a mean 2% (0.16 eV) in r²SCAN+rVV10, 8% in RPBE, 5% in rev-vdW-DF2 and 2% in HSE06. Against four of tungsten's fluorides, which also lack spin–orbit coupling, r²SCAN+rVV10 overbound by a mean 7% (0.9 eV). Removal energies haven't been checked against measurements, and aren't etch rates. They can jump by several eV between coverages, with how well the hole heals. Of about 1,600 whose remaining atoms another calculation also reached, a fifth were over 10% lower with the rest in its lowest known form. RPBE's removal energies can be far below the others'. In one test each on Si, TiN and HfO₂, relaxing the slabs in RPBE at its own volume raised them by 1, 5 and 19% (up to 0.65 eV), which closed under a fifth of that difference. A second search, twice as hard and from another seed, ended over 0.05 eV a cell above or below the first in 3 of 78 plain overlayers, and in 33 of 76 rebuilt layers. Those 33 differed by a median 3% of the mean reaction energy (0.04 eV), and four by over 10%. On the same structures and one k-point, VASP differed from our DFT code by a mean 0.7% in both 173 reaction energies (0.01 eV) and 100 removal energies (0.03 eV).", "lowest_structure_in_r²SCAN+rVV10": "The added atoms lie on the surface, and break none of its back bonds.", "reaction_energies_eV (negative is downhill)": [{"reaction": "OH(surface) + HCl(g) → Cl(surface) + H₂O(g)", "mean_from_the_starting_surface": {"r²SCAN+rVV10": -0.22, "RPBE": -0.1, "rev-vdW-DF2": -0.18, "HSE06": -0.22}, "methods_on_its_sign": "they agree", "mean_from_1_to_3_in_the_cell": {"r²SCAN+rVV10": -0.13, "RPBE": -0.01, "rev-vdW-DF2": -0.1, "HSE06": -0.12}}, {"reaction": "OH(surface) + 1/2 Cl₂(g) → Cl(surface) + 1/2 O₂(g) + 1/2 H₂(g)", "mean_from_the_starting_surface": {"r²SCAN+rVV10": 1.31, "RPBE": 1.35, "rev-vdW-DF2": 1.38, "HSE06": 1.42}, "methods_on_its_sign": "they agree"}], "taking_off_an_atom": {"about": "The energy to take one atom of the surface into the gas, alone or with ligands from within 5 Å. PET-MAD-S ranked up to 12 unlike atoms that have enough within that reach, mostly with only their own and the nearest others, and DFT relaxed what the easiest of those left behind. That had no further search, so each value is an upper bound on its reaction's energy in this cell. A lone atom was taken from a modified site. Bonds and moves are net changes, since a like atom can drop into the hole. Only these products were tried.", "from_this_surface": [{"leaves_as": "MgCl₂(g)", "its_unpaired_electrons_in_r²SCAN+rVV10": 0, "energy_eV": {"r²SCAN+rVV10": 6.02, "RPBE": 3.35, "rev-vdW-DF2": 5.16, "HSE06": 4.98}, "methods_on_the_sign": "they agree", "bonds_cut": {"Mg–O": 5, "Mg–Cl": 5}, "its_ligands": "It had 1 of its 2 ligands, and took 1 from other atoms.", "atoms_tried": 2, "largest_move_of_the_rest_Å": 1.14}]}, "the_modified_layer": {"about": "All in r²SCAN+rVV10, as means over each group. For the surface's own atoms, two numbers are the values before and after the modification. Bonds are judged by distance. A back bond joins two of the starting surface's atoms, other than H and terminal groups, and counts as broken once it's 25% longer or another atom has gone into it. ICOHP (more negative for a stronger covalent bond, and not a bond energy) and the bond order ICOBI come from our DFT code's own, still provisional projection, and compare only between bonds of the same elements. Bader's charges are left out where their basins are in doubt. Löwdin's depend on the projection, and show only trends. An H on an anion can lie near enough to Mg to count as bonded to it, here and in the removals, which is only a contact.", "added_atoms": [{"atoms": "3 Cl, bonded to 3 Mg", "height_over_those_Å": 1.82, "Bader_charge_e": -0.88, "Löwdin_charge_e": -0.68, "Cl–Mg": {"length_Å": 2.524, "ICOHP_eV": -1.11, "ICOBI": 0.13}}], "lowest_and_highest_added_atom_over_the_starting_top_Å": [-0.21, -0.21], "mean_distance_to_the_nearest_like_added_atom_Å": {"Cl": 5.14}, "the_surface's_atoms": [{"atoms": "9 Mg, bonded to 1 Cl of the added atoms", "rise_Å": -0.01, "Bader_charge_e": [1.75, 1.74], "change_of_Löwdin_charge_e": -0.01, "back_bonds_an_atom": {"before": 6.0, "kept": 5.0, "lost_in_the_exchange": 1.0}, "kept_back_bonds": {"to": "O", "length_Å": [2.068, 2.048], "ICOHP_eV": [-1.42, -1.43], "ICOBI": [0.136, 0.14]}}], "broken_back_bonds_in_the_cell": 0}, "levels_eV": {"about": "The edges are the highest filled and lowest empty levels on the mesh, from the vacuum over the top face. The whole slab's are often states of its untreated back, so the upper half's take only levels with a third or more of their weight above about the starting slab's middle, and can jump by 1 eV or more as a level crosses that share. They are a thin slab's, which may be surface states, and aren't the bulk's ionisation energy or electron affinity.", "edges": {"r²SCAN+rVV10": {"before": {"whole_slab": [-3.83, -0.58], "upper_half": [-3.83, -0.58]}, "after": {"whole_slab": [-6.06, -2.84], "upper_half": [-6.06, -0.88]}}, "HSE06": {"before": {"whole_slab": [-4.51, -0.66], "upper_half": [-4.51, -0.66]}, "after": {"whole_slab": [-6.79, -2.97], "upper_half": [-6.79, "none near the gap"]}}}, "rise_of_the_vacuum_level_over_the_held_atoms'_potential": {"r²SCAN+rVV10": 2.29, "RPBE": 2.19, "rev-vdW-DF2": 2.21, "HSE06": 2.33}}, "other_structures": {"others_that_r²SCAN+rVV10_relaxed_to_within_0.01_to_0.2_eV_a_cell": 1, "some_with_other_sites_or_bonds (which needn't be the next lowest)": [{"r²SCAN+rVV10_energy_above_this_one_eV_a_cell": 1.69, "added_atoms": "2 Cl bonded to 1 Mg; 1 Cl bonded to 3 Mg. Broken bonds of the surface's own: 3. New ones: 1."}]}, "structure": {"about": "Relaxed in r²SCAN+rVV10, in Cartesian Å, and without its 60 deepest atoms.", "cell": [[10.276, 0.0, 0.0], [-5.138, 8.899, 0.0], [0.0, 0.0, 28.0]], "added": ["Cl 5.99 7.41 10.69", "Cl 8.56 2.96 10.69", "Cl 0.85 7.41 10.69"], "others": ["H 3.42 2.96 10.88", "H 6.08 1.45 10.84", "H 6.08 4.48 10.84", "H 3.41 6.02 10.84", "H 0.78 4.50 10.84", "H 0.78 1.42 10.84", "H -1.73 8.81 10.84", "H -1.71 5.93 10.83", "H 3.42 8.90 10.83", "O 3.42 2.96 9.92", "O 5.98 1.49 9.89", "O 3.42 5.92 9.89", "O 5.98 4.44 9.89", "O 0.87 4.44 9.89", "O 0.87 1.48 9.89", "O 3.42 0.01 9.89", "O -1.71 5.93 9.87", "O 3.42 8.90 9.87", "Mg 4.28 1.49 8.90", "Mg 1.72 2.96 8.90", "Mg 4.28 4.44 8.90", "Mg 6.86 0.03 8.87", "Mg 6.86 5.89 8.87", "Mg -0.83 1.45 8.87", "Mg -0.83 4.47 8.87", "Mg -0.90 7.42 8.87", "Mg 4.24 7.40 8.87", "Mg 1.73 5.90 8.87", "Mg 6.81 2.96 8.87", "Mg 1.73 0.03 8.87", "O -0.02 2.96 7.67", "O 0.01 8.88 7.67", "O 5.15 5.95 7.67", "O -2.55 4.43 7.67", "O -2.60 7.41 7.67", "O 0.01 5.95 7.67", "O 2.54 7.42 7.67", "O 7.72 1.50 7.67", "O 5.15 8.87 7.67", "O 5.13 2.96 7.64", "O 2.57 4.44 7.64", "O 2.57 1.48 7.63"]}, "run_times": ["r²SCAN+rVV10 relaxation of the starting surface in our DFT code, with other functionals' single points (108 atoms): 1,101 s on 16 vCPUs (Intel Xeon).", "r²SCAN+rVV10 relaxations of a gas in our DFT code, with other functionals' single points, 6 runs (2 to 3 atoms): 29 to 998 s each on 8 vCPUs (AMD EPYC, Intel Xeon).", "relaxations with the treatment undone, on the learned potential PET-MAD-S (1.6): 88 s on 16 vCPUs (Intel Xeon 6975P-C).", "HSE06 single points in our DFT code, from r²SCAN+rVV10's states, 2 runs (105 to 108 atoms): 706 to 1,469 s each on 32 vCPUs (AMD EPYC, AMD EPYC 9755).", "basin hopping on the learned potentials PET-MAD-XS and PET-MAD-S (1.6), 2 runs (105 atoms): 907 to 1,020 s each on 16 vCPUs (AMD EPYC, Intel Xeon).", "r²SCAN+rVV10 relaxations of a coverage's candidates in our DFT code, with other functionals' single points (105 atoms): 767 s on 16 vCPUs (Intel Xeon).", "relaxations with a learned potential, and not DFT, 4 runs (105 atoms): 1 s each on one shared H100.", "r²SCAN+rVV10 relaxations of the surfaces that products leave behind, in our DFT code, with other functionals' single points (102 atoms): 530 s on 16 vCPUs (Intel Xeon)."]}